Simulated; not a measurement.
{"formula": "NdHoGeCl2", "space_group": "P3m1", "property": "band gap", "method": {"name": "HSE06, without phonons or spin–orbit coupling", "program": "our DFT code", "known_error": "In our tests on six semiconductors with 4f electrons in the core, HSE06's gap was narrower than the measured one, mostly an edge of absorption, by 0.35 eV on average and by up to 0.6."}, "notes": ["Real 4f levels can lie within the gap, and absorb light below it.", "The remaining notes are on the crystal's structure and ground state.", "Nd and Ho are calculated as trivalent, with their 4f electrons held in the core, so those moments and levels are left out. Their PAW files are pslibrary's, regenerated with an added f projector that was set by agreement with VASP.", "Nd is really divalent in salts such as its diiodide, but is held trivalent here. So this crystal may really lie above a mixture that holds Nd²⁺."], "structure": {"cell": {"a": 4.138, "c": 9.106}, "sites": [["Nd", "1a", 0, 0, 0], ["Ho", "1b", "1/3", "2/3", 0.3592], ["Ge", "1c", "2/3", "1/3", 0.1865], ["Cl", "1a", 0, 0, 0.5207], ["Cl", "1b", "1/3", "2/3", 0.821]], "relaxed_in": "r²SCAN+rVV10", "starting_structure": "a calculated one from the Open Quantum Materials Database"}, "values": {"band_gap_eV": 0.39, "gap_type": "indirect", "valence_top_at": "Γ", "conduction_bottom_at": "M", "least_direct_gap_eV": 0.85, "least_direct_gap_at": "M"}, "ground_state": {"method": "r²SCAN+rVV10", "program": "our DFT code", "energy_above_hull_meV_per_atom": 16, "band_gap_eV": 0.2, "magnetic_order_without_4f_moments": "none"}, "run_times": {"this_property": ["Our DFT code, HSE06 single point with band energies, 2 runs (5 atoms, 144 k-points): 45 s (bands at 2 k-points) and 2.6 min (bands at 6 k-points) on 16 vCPUs (Intel Xeon)."]}}